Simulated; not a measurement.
{"material": "amorphous SiO₂/largely crystalline HfO₂ with an oxide layer of 75% La and 25% Li", "family": "dipole layers between amorphous silica and largely crystalline hafnia", "design": {"dopant": "La", "codopant": "Li", "share": 25}, "added_cations_1e14_per_cm2": {"La": 5.44, "Li": 1.81}, "method": "Learned potentials made this structure. NEP89 quenched the two films, and PET-MAD relaxed them, and then, with every mass set to 25 u, melted the middle of the stack at 5000 K, held it at 3200 K for 4.5 ps, cooled it to 1400 K in 9 ps and then to 100 K, and relaxed it. r²SCAN at 500 eV (PAW, Γ point, dipole correction) then relaxed it for up to 12 steps, towards 0.12 eV/Å. Atoms tagged 0 stayed where the potentials put them, and those tagged 2 moved as one body. The undoped stacks' and crystalline oxides' values were calculated beforehand in the DFT code, with the same PAW files. A threshold shift is the vacuum step of a blank, which is the same stack with a layer of HfO₂, less this stack's.", "check_against_measurements": "This method missed its check: for six elements, differences between mean shifts were 0.32 V off, where 0.25 was allowed and predicting no change gives 0.44. That supports a large change's direction, and not its size. The other quantities are unchecked. No measured shift was compared for Li.", "limits": "There is no silicon channel, gate metal or fixed charge, and the layer was put at the interface by hand. The potentials have no explicit long-range electrostatics. PET-MAD's energies favour large dipoles more than r²SCAN's do, so it probably exaggerates differences between layers. The slab's free faces can set its gap. The melt's height is fixed by an assumed volume for each oxide, which the added thickness mostly repeats.", "note": "This is one small glass. Its step scatters from glass to glass by 0.6 to 1.2 V, depending on the layer, so only the mean of many is a prediction. A state's shares are as the DFT code divides it among the atoms, and another division would give other shares.", "zero_of_the_shifts": "The blank only adds HfO₂ to HfO₂, which should shift nothing, yet its vacuum step lies 0.26 ± 0.05 V from that of the stack with no layer, for an unknown cause. So the zero of these shifts is unsure by about that much, and those from the blank were mostly more negative than the measured ones.", "threshold_shift_of_all_cells_V": {"mean": -0.738, "standard_error": 0.068, "cells": 127, "mean_from_the_stack_with_no_layer": -0.471}, "r2SCAN": {"vacuum_step_hafnia_less_silica_eV": -0.804, "slab_gap_eV": 3.93, "highest_filled_state_shares": {"O": 0.95, "Si": 0.0, "Hf": 0.05, "La": 0.0, "Li": 0.0}, "lowest_empty_state_shares": {"O": 0.48, "Si": 0.0, "Hf": 0.2, "La": 0.32, "Li": 0.0}, "threshold_shift_V": -0.745, "largest_force_left_eV_per_angstrom": 0.084, "dopants": {"La": {"effective_coordination_number": 4.77, "oxygen_bond_angstrom": 2.381, "share_of_its_oxygens_on_Si": 0.36, "share_of_its_oxygens_on_Hf": 0.6}, "Li": {"effective_coordination_number": 2.92, "oxygen_bond_angstrom": 1.954, "share_of_its_oxygens_on_Si": 1.0, "share_of_its_oxygens_on_Hf": 0.14}}, "Si_O_Si_bridges": 44, "oxygens_on_one_Si": 8, "O_O_bonds": 0}, "structure_from_the_learned_potentials": {"cell_angstrom": [10.5, 10.5, 29.0], "elements": "O O Si O O O O O O O Si O O O Si Si O O Si Si O O Si Si O O Si O Si Si O Si Si Si Si Si O Si Si O Si O Si O O O O O Si O O O O O O Si O O O O O O O Si O O Si O O O O O Hf O O Hf O O O O O Hf Hf Hf O Hf O O O O Hf O O O Hf O O Hf Hf O O O O O O O Hf O O O Hf Hf Hf O O O O O O O O Hf O O O Hf Hf Hf O Hf O Hf O O Hf O O O O Hf Hf Hf O O La Li O O Li La O O La O La O La O O O La O", "tags": "010111010010110100001001011111000111000000000101000011110111110111111000211212212211112222212211112211211212211121122121221121121222211211221221111111111111111111", "positions_angstrom": [[8.918, 8.432, 8.354], [5.002, 8.806, 11.745], [9.775, 1.052, 7.121], [8.029, 10.161, 10.075], [9.814, 8.342, 10.908], [5.764, 0.678, 11.072], [4.837, 8.443, 7.952], [1.852, 8.218, 11.927], [6.283, 1.078, 8.568], [0.777, 1.049, 6.533], [6.426, 7.978, 11.875], [5.702, 6.305, 5.524], [0.401, 0.549, 11.19], [4.957, 6.47, 9.914], [7.134, 6.383, 6.396], [0.006, 0.701, 12.793], [3.78, 4.45, 5.269], [2.109, 9.531, 5.408], [1.842, 8.138, 6.25], [5.511, 2.351, 7.923], [10.439, 7.114, 13.31], [2.535, 3.349, 7.223], [4.111, 5.93, 5.92], [8.783, 3.462, 10.401], [6.579, 3.515, 7.7], [10.4, 9.61, 13.24], [0.418, 1.531, 9.914], [3.533, 5.476, 11.761], [0.326, 8.357, 12.194], [8.563, 8.636, 9.927], [4.159, 5.885, 7.544], [8.142, 3.76, 7.422], [2.794, 3.078, 8.792], [2.811, 1.812, 12.993], [2.352, 4.466, 11.287], [0.854, 5.732, 13.37], [8.94, 2.442, 6.821], [2.239, 0.499, 6.106], [9.228, 8.556, 6.764], [8.087, 7.658, 5.994], [5.133, 6.892, 8.387], [8.111, 5.044, 6.397], [3.501, 2.99, 5.958], [4.367, 2.756, 8.991], [4.866, 2.257, 6.448], [10.316, 2.919, 10.503], [2.849, 6.98, 5.601], [5.673, 4.075, 11.226], [3.508, 9.333, 8.282], [3.264, 0.193, 7.388], [6.653, 6.576, 7.938], [2.259, 8.384, 7.819], [7.263, 7.816, 10.479], [0.979, 5.108, 11.86], [3.519, 0.539, 12.246], [4.413, 10.211, 11.201], [0.204, 7.961, 6.306], [2.374, 4.365, 9.677], [7.745, 2.174, 10.453], [5.87, 6.489, 12.331], [7.304, 8.524, 13.074], [1.342, 1.333, 13.52], [8.663, 4.085, 8.933], [6.979, 0.839, 9.991], [3.657, 9.887, 9.8], [8.471, 4.18, 11.78], [5.083, 5.534, 11.241], [1.874, 1.828, 9.293], [2.546, 2.976, 11.871], [9.102, 10.183, 6.512], [2.8, 1.732, 5.176], [9.939, 0.973, 8.74], [10.26, 8.022, 23.398], [1.268, 10.386, 19.972], [6.765, 0.097, 18.03], [6.759, 2.774, 23.4], [1.075, 6.061, 16.42], [1.512, 4.068, 23.772], [3.26, 1.299, 22.01], [3.97, 0.091, 17.515], [10.258, 9.274, 21.814], [3.26, 2.773, 23.398], [5.177, 1.323, 18.558], [8.743, 6.353, 18.536], [8.294, 7.981, 19.507], [10.339, 4.354, 16.146], [8.51, 1.628, 23.824], [3.26, 6.55, 22.012], [6.761, 6.549, 22.012], [8.508, 9.317, 23.772], [8.51, 5.437, 22.299], [5.735, 8.052, 18.349], [10.261, 6.552, 22.008], [1.509, 1.626, 23.822], [3.718, 8.854, 16.76], [8.462, 9.049, 15.842], [4.855, 8.476, 15.273], [10.109, 9.425, 19.594], [3.26, 8.023, 23.399], [5.009, 1.627, 23.824], [3.169, 7.472, 18.146], [6.355, 3.932, 14.68], [10.259, 1.3, 22.011], [8.533, 2.687, 19.512], [4.928, 5.256, 20.104], [5.01, 6.877, 23.824], [7.025, 4.303, 16.45], [6.759, 9.272, 21.815], [10.259, 4.024, 21.818], [8.73, 3.164, 16.243], [4.925, 6.25, 18.34], [6.755, 9.339, 19.637], [6.761, 8.022, 23.399], [2.295, 5.894, 14.059], [3.558, 2.463, 18.098], [5.006, 4.068, 23.773], [8.506, 4.069, 23.774], [1.543, 5.227, 20.147], [6.76, 1.3, 22.012], [6.399, 2.851, 17.738], [8.512, 6.876, 23.824], [5.01, 0.187, 22.299], [5.134, 2.721, 20.065], [1.43, 2.668, 19.585], [3.259, 4.023, 21.814], [3.257, 3.695, 19.696], [6.865, 3.768, 19.748], [1.508, 0.187, 22.297], [5.184, 0.037, 20.138], [5.009, 5.437, 22.3], [5.009, 9.317, 23.772], [8.508, 0.188, 22.299], [6.759, 4.022, 21.816], [10.061, 10.418, 17.787], [1.569, 6.243, 18.357], [1.508, 9.318, 23.77], [8.471, 10.438, 20.195], [8.615, 5.192, 20.21], [3.26, 9.272, 21.815], [10.26, 2.773, 23.4], [10.23, 3.628, 19.854], [1.509, 5.438, 22.3], [1.508, 6.877, 23.824], [10.258, 4.868, 18.244], [3.321, 4.274, 15.561], [3.178, 7.261, 12.7], [3.7, 2.462, 14.158], [1.304, 3.1, 16.359], [9.946, 3.436, 12.763], [0.064, 8.26, 15.629], [9.237, 1.602, 13.162], [6.907, 5.346, 18.406], [6.766, 2.851, 12.741], [0.062, 7.616, 18.492], [8.331, 0.725, 16.607], [8.496, 5.931, 16.457], [1.73, 1.025, 17.782], [1.915, 9.372, 16.208], [5.281, 5.621, 16.446], [10.427, 4.656, 14.17], [6.844, 7.584, 15.046], [3.202, 4.962, 18.078]]}, "structure_after_r2SCAN": {"cell_angstrom": [10.5, 10.5, 29.0], "elements": "O O Si O O O O O O O Si O O O Si Si O O Si Si O O Si Si O O Si O Si Si O Si Si Si Si Si O Si Si O Si O Si O O O O O Si O O O O O O Si O O O O O O O Si O O Si O O O O O Hf O O Hf O O O O O Hf Hf Hf O Hf O O O O Hf O O O Hf O O Hf Hf O O O O O O O Hf O O O Hf Hf Hf O O O O O O O O Hf O O O Hf Hf Hf O Hf O Hf O O Hf O O O O Hf Hf Hf O O La Li O O Li La O O La O La O La O O O La O", "tags": "010111010010110100001001011111000111000000000101000011110111110111111000211212212211112222212211112211211212211121122121221121121222211211221221111111111111111111", "positions_angstrom": [[8.918, 8.432, 8.354], [5.01, 8.819, 11.738], [9.775, 1.052, 7.121], [8.0, 10.162, 10.071], [9.828, 8.361, 10.883], [5.731, 0.693, 11.074], [4.837, 8.443, 7.952], [1.874, 8.304, 11.893], [6.283, 1.078, 8.568], [0.777, 1.049, 6.533], [6.429, 7.976, 11.89], [5.702, 6.305, 5.524], [0.376, 0.557, 11.164], [4.952, 6.475, 9.91], [7.134, 6.383, 6.396], [-0.057, 0.748, 12.746], [3.78, 4.45, 5.269], [2.109, 9.531, 5.408], [1.842, 8.138, 6.25], [5.511, 2.351, 7.923], [10.485, 7.191, 13.284], [2.535, 3.349, 7.223], [4.111, 5.93, 5.92], [8.756, 3.466, 10.402], [6.579, 3.515, 7.7], [10.35, 9.66, 13.189], [0.407, 1.551, 9.905], [3.497, 5.531, 11.754], [0.346, 8.407, 12.163], [8.558, 8.643, 9.929], [4.159, 5.885, 7.544], [8.142, 3.76, 7.422], [2.794, 3.078, 8.792], [2.765, 1.804, 12.985], [2.335, 4.491, 11.291], [0.805, 5.76, 13.36], [8.94, 2.442, 6.821], [2.239, 0.499, 6.106], [9.228, 8.556, 6.764], [8.087, 7.658, 5.994], [5.133, 6.892, 8.387], [8.111, 5.044, 6.397], [3.501, 2.99, 5.958], [4.367, 2.756, 8.991], [4.866, 2.257, 6.448], [10.292, 2.93, 10.51], [2.849, 6.98, 5.601], [5.609, 4.085, 11.255], [3.508, 9.333, 8.282], [3.264, 0.193, 7.388], [6.653, 6.576, 7.938], [2.259, 8.384, 7.819], [7.278, 7.803, 10.498], [0.954, 5.131, 11.847], [3.46, 0.537, 12.221], [4.388, 10.212, 11.204], [0.204, 7.961, 6.306], [2.37, 4.365, 9.678], [7.717, 2.187, 10.464], [5.842, 6.5, 12.332], [7.287, 8.533, 13.096], [1.268, 1.381, 13.476], [8.663, 4.085, 8.933], [6.955, 0.848, 10.007], [3.652, 9.887, 9.794], [8.432, 4.218, 11.759], [5.05, 5.56, 11.248], [1.87, 1.837, 9.297], [2.554, 3.01, 11.894], [9.102, 10.183, 6.512], [2.8, 1.732, 5.176], [9.939, 0.973, 8.74], [10.006, 8.262, 23.321], [1.02, 10.625, 19.945], [6.48, 0.334, 17.971], [6.506, 3.014, 23.324], [0.712, 6.394, 16.323], [1.259, 4.307, 23.696], [3.006, 1.539, 21.934], [3.715, 0.348, 17.469], [10.004, 9.513, 21.738], [3.006, 3.013, 23.322], [4.933, 1.573, 18.492], [8.51, 6.584, 18.461], [8.0, 8.217, 19.37], [10.179, 4.58, 16.061], [8.256, 1.868, 23.748], [3.006, 6.79, 21.936], [6.507, 6.789, 21.936], [8.255, 9.557, 23.696], [8.256, 5.676, 22.223], [5.456, 8.315, 18.196], [10.007, 6.791, 21.932], [1.255, 1.866, 23.746], [3.444, 9.112, 16.717], [8.204, 9.495, 15.796], [4.522, 8.722, 15.188], [9.876, 9.636, 19.562], [3.006, 8.263, 23.323], [4.756, 1.867, 23.747], [2.914, 7.706, 18.067], [6.02, 3.928, 14.716], [10.006, 1.54, 21.935], [8.337, 2.936, 19.38], [4.669, 5.528, 20.022], [4.757, 7.117, 23.748], [6.805, 4.55, 16.375], [6.505, 9.512, 21.739], [10.005, 4.264, 21.741], [8.517, 3.458, 16.121], [4.677, 6.49, 18.24], [6.486, 9.574, 19.561], [6.508, 8.262, 23.323], [2.232, 5.782, 14.089], [3.362, 2.765, 17.971], [4.752, 4.307, 23.696], [8.253, 4.309, 23.698], [1.293, 5.474, 20.054], [6.506, 1.54, 21.936], [6.205, 3.08, 17.666], [8.258, 7.116, 23.748], [4.756, 0.426, 22.223], [4.895, 2.983, 19.989], [1.224, 2.918, 19.53], [3.006, 4.263, 21.738], [3.028, 3.967, 19.614], [6.648, 4.002, 19.673], [1.255, 0.427, 22.22], [4.927, 0.287, 20.069], [4.756, 5.677, 22.223], [4.755, 9.557, 23.696], [8.255, 0.428, 22.223], [6.506, 4.262, 21.74], [9.89, 10.622, 17.769], [1.32, 6.481, 18.24], [1.254, 9.557, 23.694], [8.21, 10.663, 20.107], [8.377, 5.422, 20.134], [3.006, 9.511, 21.738], [10.006, 3.013, 23.324], [10.027, 3.888, 19.779], [1.255, 5.677, 22.223], [1.255, 7.116, 23.748], [10.03, 5.099, 18.149], [3.318, 4.217, 15.561], [3.154, 7.317, 12.721], [3.628, 2.364, 14.2], [1.076, 3.295, 16.334], [9.943, 3.485, 12.708], [-0.222, 8.568, 15.54], [9.176, 1.655, 13.092], [6.664, 5.564, 18.344], [6.752, 2.923, 12.78], [-0.166, 7.827, 18.55], [8.159, 1.128, 16.77], [8.201, 6.242, 16.392], [1.508, 1.245, 17.774], [1.633, 9.63, 16.202], [5.095, 5.859, 16.356], [10.258, 4.751, 14.081], [6.591, 7.978, 15.173], [2.968, 5.22, 17.977]]}, "run_times": ["melt and quench of 2 cells with the learned potential PET-MAD, 64 runs (162 atoms): 2,010 to 5,324 s each on 4 vCPUs (AMD EPYC, Intel Xeon).", "r²SCAN relaxation, 127 runs (162 atoms): 122 to 1,111 s each on 16 vCPUs (AMD EPYC, Intel Xeon).", "HSE06 single point, 4 runs (162 atoms): 418 to 564 s each on 16 vCPUs (AMD EPYC)."]}